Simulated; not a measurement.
{"formula": "C8H16Cl2S2Se", "space_group": "C2/c", "property": "effective masses", "method": {"name": "r²SCAN+rVV10 without spin–orbit coupling or phonons, as the bare bands' conductivity masses, averaged over each edge's carriers at 300 K", "program": "The DFT code and BoltzTraP2 26.3.1"}, "notes": ["A carrier's mass is the harmonic mean over directions.", "The distance to the next band is the least at one k-point, among the states within 0.1 eV of the edge.", "Values are capped at 50 mₑ. A heavier mass is only rough, and the interpolation's noise can make it far too light.", "Coordinates of k are in the reciprocal axes of the conventional cell.", "The remaining notes are on the crystal's structure and ground state.", "In a crystal of molecules, the gap in r²SCAN+rVV10 was typically 35 to 45% narrower than by G₀W₀ in our tests."], "caution": "Some of these results are doubtful; see the notes after them.", "structure": {"cell": {"a": 15.466, "b": 9.086, "c": 9.015, "beta": 111.06}, "sites": [["C", "8f", 0.0859, 0.3948, 0.1539], ["C", "8f", 0.117, 0.3373, 0.023], ["C", "8f", 0.1559, 0.3373, 0.3095], ["C", "8f", 0.1704, 0.1735, 0.2877], ["H", "8f", 0.0166, 0.3519, 0.1348], ["H", "8f", 0.0637, 0.3371, 0.9048], ["H", "8f", 0.0825, 0.4849, 0.6514], ["H", "8f", 0.1206, 0.104, 0.315], ["H", "8f", 0.1326, 0.3515, 0.4094], ["H", "8f", 0.1788, 0.3933, 0.0195], ["H", "8f", 0.2217, 0.3954, 0.3367], ["H", "8f", 0.2405, 0.1367, 0.3559], ["Se", "4a", 0, 0, 0], ["S", "8f", 0.1514, 0.1468, 0.0763], ["Cl", "8f", 0.1025, 0.188, 0.6622]], "relaxed_in": "r²SCAN+rVV10", "starting_structure": "a measured one from the Crystallography Open Database"}, "values": {"electron_mass_mₑ": 1.8, "electron_masses_by_direction_mₑ": {"at 13° from the normal to the bc plane": 0.89, "along b": 1.9, "at 13° from c": 16}, "electron_density_of_states_mass_mₑ": 2.5, "effective_density_of_conduction_states_at_300_K_per_cm3": 9.7e+19, "conduction_bottom_at": "zone-boundary point k = (1, 0, 0)", "distance_to_the_next_conduction_band_eV": 0.15, "hole_mass_mₑ": 7.1, "hole_masses_by_direction_mₑ": {"along c": 2.4, "normal to the bc plane": "over 50", "along b": "over 50"}, "hole_density_of_states_mass_mₑ": 11, "effective_density_of_valence_states_at_300_K_per_cm3": 9e+20, "valence_top_at": "Γ", "distance_to_the_next_valence_band_eV": 0.08}, "ground_state": {"method": "r²SCAN+rVV10", "program": "dft", "energy_above_hull_meV_per_atom": 45, "magnetic_order": "none"}, "notes_on_the_results": {"notes": ["The valence band comes within 0.02 eV of its top at the zone-boundary point k = (1, 0, 0) too.", "Holes, whose edge lies at Γ: 2.39 mₑ along c, 310 normal to the bc plane and 660 along b, with a harmonic mean of 7.10. Their band comes within 0.02 eV of that edge at the zone-boundary point k = (1, 0, 0), where the gap counts as direct. Their density-of-states mass, with all bands and valleys, is 10.8 mₑ. At the edge's own wavevector, the next band lies 0.29 eV lower. Among the states within 0.1 eV of the edge, that vertical distance falls to about 0.08 eV."], "on_the_method": {"known_error": "We have no test on crystals of molecules or on bands as narrow as its holes', whose masses depend strongly on the functional, and whose real carriers often hop as small polarons."}}, "run_times": {"this_property": ["r²SCAN+rVV10 single point with band energies, 7 runs (58 atoms, 24 k-points): from 4 s (bands at 1 k-point) to 98 s (bands at 320 k-points) on 16 vCPUs, summing to 3.8 min.", "BoltzTraP2, band interpolation and Boltzmann transport (58 atoms, 5 bands, 512 irreducible k-points): 19 s on 4 vCPUs (AMD EPYC).", "Together these used 63 vCPU-minutes."]}}